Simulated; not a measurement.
{"what": "Modifying a surface, as before an etch: N replaced by O, on bare VN(100)", "coverage": "2 exchanges in the cell, which is 3.0 per nm², or 1/4 for each (1×1) cell of the unreconstructed face", "series": "The coverage changes, through 1, 2, 4, 6 and 8 in the cell.", "method": "Plane-wave PAW DFT in our DFT code, with a smooth cutoff centred on 570 eV, a shifted 4×4 mesh, a dipole correction, and Gaussian smearing of 0.2 eV, extrapolated to zero. Slabs and gases were relaxed in r²SCAN+rVV10. RPBE and rev-vdW-DF2 are single points on the r²SCAN+rVV10 structures and lattice, and of those only rev-vdW-DF2 has dispersion. The cell keeps the untreated lattice, so a modified layer can be strained. Energies have no zero-point, thermal or spin–orbit terms, and none is a barrier. Each slab's energy had a search for lower electronic states, spin-polarised ones included. Each gas is the lowest of a few shapes, in each functional's own lowest spin, which needn't be the measured ground state.", "starting_surface": "V₃₂N₃₂, over 67.0 Å². The slab was cut from the bulk crystal, with 4 atomic layers. The lowest 2 are held at the bulk's places.", "search": "Basin hopping with short anneals, on the learned potentials PET-MAD-XS and PET-MAD-S (1.6), which have no spin, tried 4,188 structures, with the added atoms on the surface, in its bonds and beneath it. The lowest structures on like materials were also tried here, first on a learned potential. The surface's own atoms could move, but none was added or lost beyond the exchange, which fixes only the net composition. A structure didn't count if a molecule had come off, if two like added atoms had bonded, if one lay among the held atoms, or if it stood over 6 Å above the starting top. DFT calculated 16 of them and relaxed 5, with PET-MAD-S choosing the optimiser's steps. The lowest in this cell needn't be the real surface's form, nor one that it can reach.", "known_errors": "This surface's values haven't been checked against measurements. On elemental metals, r²SCAN+rVV10 overbound 14 measured adatoms by a mean 12% of their bonds (0.41 eV), and RPBE erred by 5%. Against nine measured enthalpies of reactions among main-group gases, the bare electronic energies were off by a mean 2% (0.16 eV) in r²SCAN+rVV10, 8% in RPBE, 5% in rev-vdW-DF2 and 2% in HSE06. Against four of tungsten's fluorides, which also lack spin–orbit coupling, r²SCAN+rVV10 overbound by a mean 7% (0.9 eV). Removal energies haven't been checked against measurements, and aren't etch rates. They can jump by several eV between coverages, with how well the hole heals. Of about 1,600 whose remaining atoms another calculation also reached, a fifth were over 10% lower with the rest in its lowest known form. RPBE's removal energies can be far below the others'. In one test each on Si, TiN and HfO₂, relaxing the slabs in RPBE at its own volume raised them by 1, 5 and 19% (up to 0.65 eV), which closed under a fifth of that difference. A second search, twice as hard and from another seed, ended over 0.05 eV a cell above or below the first in 3 of 78 plain overlayers, and in 33 of 76 rebuilt layers. Those 33 differed by a median 3% of the mean reaction energy (0.04 eV), and four by over 10%. On the same structures and one k-point, VASP differed from our DFT code by a mean 0.7% in both 173 reaction energies (0.01 eV) and 100 removal energies (0.03 eV). ", "doubts": ["Some of these results are doubtful; see the notes after them."], "lowest_structure_in_r²SCAN+rVV10": "The added atoms lie on the surface, and break none of its back bonds.", "reaction_energies_eV (negative is downhill)": [{"reaction": "N(surface) + H₂O(g) + 1/2 H₂(g) → O(surface) + NH₃(g)", "mean_from_the_starting_surface": {"r²SCAN+rVV10": -0.83, "RPBE": -0.5, "rev-vdW-DF2": -0.51}, "methods_on_its_sign": "they agree", "mean_from_1_to_2_in_the_cell": {"r²SCAN+rVV10": -0.76, "RPBE": -0.34, "rev-vdW-DF2": -0.35}}, {"reaction": "N(surface) + 1/2 O₂(g) → O(surface) + 1/2 N₂(g)", "mean_from_the_starting_surface": {"r²SCAN+rVV10": -2.32, "RPBE": -2.05, "rev-vdW-DF2": -2.09}, "methods_on_its_sign": "they agree"}], "taking_off_an_atom": {"about": "The energy to take one atom of the surface into the gas, alone or with ligands from within 5 Å. PET-MAD-S ranked up to 12 unlike atoms that have enough within that reach, mostly with only their own and the nearest others, and DFT relaxed what the easiest of those left behind. That had no further search, so each value is an upper bound on its reaction's energy in this cell. A lone atom was taken from a modified site. Bonds and moves are net changes, since a like atom can drop into the hole. Only these products were tried.", "from_this_surface": [{"leaves_as": "V(g)", "its_unpaired_electrons_in_r²SCAN+rVV10": 5, "energy_eV": {"r²SCAN+rVV10": 6.81, "RPBE": 6.2, "rev-vdW-DF2": 7.35}, "methods_on_the_sign": "they agree", "bonds_cut": {"V–N": 3, "V–O": 2}, "atoms_tried": 3, "largest_move_of_the_rest_Å": 0.2, "doubts": ["Some of these results are doubtful; see the notes after them."], "notes_on_the_results": {"doubts": ["It's magnetic in r²SCAN+rVV10 (35.9 μB over all atoms) but hardly or not at all in rev-vdW-DF2, so that may be r²SCAN's known excess of magnetism.", "In r²SCAN+rVV10 the program warned of: unconfirmed state.", "In RPBE the program warned of: unconfirmed state.", "In rev-vdW-DF2 the program warned of: unconfirmed state."]}}, {"leaves_as": "VO₂(g)", "its_unpaired_electrons_in_r²SCAN+rVV10": 1, "energy_eV": {"r²SCAN+rVV10": 9.24, "RPBE": 5.91, "rev-vdW-DF2": 7.78}, "methods_on_the_sign": "they agree", "bonds_cut": {"V–N": 3, "V–O": 8}, "its_ligands": "It had 2 of its 2 ligands already.", "atoms_tried": 4, "largest_move_of_the_rest_Å": 0.2, "doubts": ["Some of these results are doubtful; see the notes after them."], "notes_on_the_results": {"doubts": ["It's magnetic in r²SCAN+rVV10 (32.7 μB over all atoms) but hardly or not at all in rev-vdW-DF2, so that may be r²SCAN's known excess of magnetism.", "In r²SCAN+rVV10 the program warned of: unconfirmed state.", "In RPBE the program warned of: unconfirmed state.", "In rev-vdW-DF2 the program warned of: unconfirmed state."]}}, {"leaves_as": "NO(g)", "its_unpaired_electrons_in_r²SCAN+rVV10": 1, "energy_eV": {"r²SCAN+rVV10": 8.7, "RPBE": 6.28, "rev-vdW-DF2": 7.5}, "methods_on_the_sign": "they agree", "bonds_cut": {"V–N": 5, "V–O": 5}, "its_ligands": "It had none of its 1 ligand, and took 1 from other atoms.", "atoms_tried": 2, "largest_move_of_the_rest_Å": 0.18, "doubts": ["Some of these results are doubtful; see the notes after them."], "notes_on_the_results": {"doubts": ["It's magnetic in r²SCAN+rVV10 (36.4 μB over all atoms) but hardly or not at all in rev-vdW-DF2, so that may be r²SCAN's known excess of magnetism.", "In r²SCAN+rVV10 the program warned of: unconfirmed state.", "In RPBE the program warned of: unconfirmed state.", "In rev-vdW-DF2 the program warned of: unconfirmed state."]}}], "from_the_starting_surface": [{"leaves_as": "V(g)", "its_unpaired_electrons_in_r²SCAN+rVV10": 5, "energy_eV": {"r²SCAN+rVV10": 7.63, "RPBE": 6.79, "rev-vdW-DF2": 8.02}, "methods_on_the_sign": "they agree", "bonds_cut": {"V–N": 5}, "atoms_tried": 1, "largest_move_of_the_rest_Å": 0.19, "doubts": ["Some of these results are doubtful; see the notes after them."], "with_the_rest_in_its_lowest_known_form": {"about": "Another calculation reached a lower structure of the remaining atoms, by taking VBr₄ off the surface with added Br (4 in the cell). Getting there from this one may take several hops, which weren't calculated, or only another order of the spins.", "energy_eV": {"r²SCAN+rVV10": 7.47, "RPBE": 6.84, "rev-vdW-DF2": 8.05}, "doubts": ["Some of these results are doubtful; see the notes after them."], "notes_on_the_results": {"doubts": ["It's magnetic in r²SCAN+rVV10 (34.9 μB over all atoms) but hardly or not at all in rev-vdW-DF2, so that may be r²SCAN's known excess of magnetism.", "In r²SCAN+rVV10 the program warned of: unconfirmed state.", "In RPBE the program warned of: unconfirmed state.", "In rev-vdW-DF2 the program warned of: unconfirmed state."]}}, "notes_on_the_results": {"doubts": ["It's magnetic in r²SCAN+rVV10 (34.2 μB over all atoms) but hardly or not at all in rev-vdW-DF2, so that may be r²SCAN's known excess of magnetism.", "In r²SCAN+rVV10 the program warned of: unconfirmed state.", "In RPBE the program warned of: unconfirmed state.", "In rev-vdW-DF2 the program warned of: unconfirmed state."]}}]}, "the_modified_layer": {"about": "All in r²SCAN+rVV10, as means over each group. For the surface's own atoms, two numbers are the values before and after the modification. Bonds are judged by distance. A back bond joins two of the starting surface's atoms, other than H and terminal groups, and counts as broken once it's 25% longer or another atom has gone into it. ICOHP (more negative for a stronger covalent bond, and not a bond energy) and the bond order ICOBI come from our DFT code's own, still provisional projection, and compare only between bonds of the same elements. Bader's charges are left out where their basins are in doubt. Löwdin's depend on the projection, and show only trends.", "added_atoms": [{"atoms": "2 O, bonded to 5 V", "height_over_those_Å": 0.52, "Bader_charge_e": -1.37, "Löwdin_charge_e": -0.89, "O–V": {"length_Å": 2.172, "range_Å": [2.13, 2.21], "ICOHP_eV": -2.25, "ICOBI": 0.3}}], "lowest_and_highest_added_atom_over_the_starting_top_Å": [-0.08, -0.08], "mean_distance_to_the_nearest_like_added_atom_Å": {"O": 2.83}, "the_surface's_atoms": [{"atoms": "6 V, bonded to 1 O of the added atoms", "rise_Å": -0.03, "Bader_charge_e": [1.67, 1.65], "change_of_Löwdin_charge_e": -0.01, "size_of_the_Hirshfeld_moment_μB": [1.08, 1.25], "back_bonds_an_atom": {"before": 5.3, "kept": 4.3, "lost_in_the_exchange": 1.0}, "kept_back_bonds": {"to": "N", "length_Å": [2.047, 2.024], "ICOHP_eV": [-3.32, -3.49], "ICOBI": [0.5, 0.523]}}, {"atoms": "2 V, bonded to 2 O of the added atoms", "rise_Å": 0.01, "Bader_charge_e": [1.71, 1.7], "change_of_Löwdin_charge_e": 0.02, "size_of_the_Hirshfeld_moment_μB": [0.89, 1.08], "back_bonds_an_atom": {"before": 5.0, "kept": 3.0, "lost_in_the_exchange": 2.0}, "kept_back_bonds": {"to": "N", "length_Å": [2.011, 1.928], "ICOHP_eV": [-3.69, -4.44], "ICOBI": [0.607, 0.737]}}], "broken_back_bonds_in_the_cell": 0, "the_cell's_net_and_summed_absolute_moments_μB": {"before": [5.45, 36.8], "after": [4.73, 37.8], "note": "19.4 of that last sum lies on the held atoms at the slab's back, and not in the modified layer."}}, "levels_eV": {"work_function_before_and_after": {"r²SCAN+rVV10": [3.64, 3.39], "RPBE": [3.5, 3.27], "rev-vdW-DF2": [4.04, 3.83]}, "its_change": {"r²SCAN+rVV10": -0.25, "RPBE": -0.23, "rev-vdW-DF2": -0.21}}, "other_structures": {"others_that_r²SCAN+rVV10_relaxed_to_within_0.01_to_0.2_eV_a_cell": 2, "some_with_other_sites_or_bonds (which needn't be the next lowest)": [{"r²SCAN+rVV10_energy_above_this_one_eV_a_cell": 1.33, "added_atoms": "1 O bonded to 1 V; 1 O bonded to 5 V, with at least one of those over 0.6 Å above it. Broken bonds of the surface's own: 1."}]}, "structure": {"about": "Relaxed in r²SCAN+rVV10, in Cartesian Å, and without its 32 deepest atoms.", "cell": [[8.183, 0.0, 0.0], [0.0, 8.183, 0.0], [0.0, 0.0, 26.0]], "added": ["O 6.15 0.03 8.26", "O 8.16 2.03 8.26"], "others": ["N 8.18 6.15 8.38", "N 2.03 0.01 8.38", "N 2.05 4.09 8.37", "N 4.10 6.13 8.37", "N 4.11 2.02 8.37", "N 6.16 4.08 8.37", "V 6.09 6.02 8.18", "V 2.16 2.09 8.18", "V 0.15 8.03 8.15", "V 0.04 4.23 8.14", "V 3.95 8.14 8.14", "V 4.09 4.09 8.13", "V 6.04 2.14 8.10", "V 2.07 6.11 8.09", "N 6.13 2.05 6.21", "N 0.00 8.18 6.21", "V 4.08 2.03 6.21", "V 6.15 4.10 6.21", "N 2.05 6.13 6.20", "V 2.04 4.07 6.20", "V 4.12 6.14 6.20", "N 0.01 4.09 6.20", "N 4.09 8.18 6.20", "N 6.14 6.13 6.19", "N 2.05 2.04 6.19", "N 4.09 4.09 6.19", "V 8.16 6.14 6.19", "V 2.04 0.02 6.19", "V 6.14 8.17 6.11", "V 0.01 2.04 6.11"]}, "notes_on_the_results": {"doubts": ["It's magnetic in r²SCAN+rVV10 (37.8 μB over all atoms) but hardly or not at all in rev-vdW-DF2, so that may be r²SCAN's known excess of magnetism.", "In r²SCAN+rVV10 the program warned of: unconfirmed state.", "In RPBE the program warned of: unconfirmed state.", "In rev-vdW-DF2 the program warned of: unconfirmed state.", "Of the starting surface: It's magnetic in r²SCAN+rVV10 (36.8 μB over all atoms) but hardly or not at all in rev-vdW-DF2, so that may be r²SCAN's known excess of magnetism.", "Of the starting surface: In r²SCAN+rVV10 the program warned of: unconfirmed state.", "Of the starting surface: In RPBE the program warned of: unconfirmed state.", "Of the starting surface: In rev-vdW-DF2 the program warned of: unconfirmed state."]}, "run_times": ["r²SCAN+rVV10 relaxation of the starting surface in our DFT code, with other functionals' single points (64 atoms): 5,488 s on 16 vCPUs (AMD EPYC).", "r²SCAN+rVV10 relaxations of a gas in our DFT code, with other functionals' single points, 8 runs (1 to 4 atoms): 29 to 1,033 s each on 8 vCPUs (AMD EPYC, AMD EPYC 9755).", "relaxations with the treatment undone, on the learned potential PET-MAD-S (1.6): 210 s on 32 vCPUs (AMD EPYC 9755).", "r²SCAN+rVV10 relaxations of the surfaces that products leave behind, in our DFT code, with other functionals' single points, 2 runs (62 to 63 atoms): 2,286 to 18,128 s each on 32 vCPUs (AMD EPYC, Intel Xeon Platinum 8488C).", "basin hopping on the learned potentials PET-MAD-XS and PET-MAD-S (1.6), 2 runs (64 atoms): 556 to 823 s each on 16 vCPUs (AMD EPYC, Intel Xeon).", "r²SCAN+rVV10 relaxations of a coverage's candidates in our DFT code, with other functionals' single points (64 atoms): 10,138 s on 32 vCPUs (AMD EPYC).", "relaxations with a learned potential, and not DFT (64 atoms): 1 s on one shared H100."]}